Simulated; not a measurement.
{"material": "amorphous Ge₂₂Sb₅Te₄₉Se₂₄", "nominal_atomic_percent": {"Ge": 22.0, "Sb": 5.0, "Se": 24.0, "Te": 49.0}, "how_its_cells_were_made": "A learned potential (a NEP) cooled 6 melts of about 100 atoms (starting temperature 1200 K) at 0.7 K/ps, under 0.3 GPa, and another, PET-MAD, annealed them. VASP, in r²SCAN+rVV10 without spin, then relaxed each glass's atoms and volume at 0 K. The melts were cooled under a load, which was chosen to bring six trial glasses near their measured densities. So fast a quench leaves more disorder than a real glass has, and the composition may really crystallise or unmix.", "cell": "Number 2 of 6. One cell's values scatter about the glass's.", "atoms_in_the_cell": {"Ge": 22, "Sb": 6, "Se": 24, "Te": 49}, "structure": {"method": "A learned potential's quench, last relaxed in r²SCAN+rVV10 by our DFT code.", "cubic_cell_side_angstrom": 15.073, "positions_angstrom": {"Ge": [[0.01, 7.26, 10.33], [4.49, 6.02, 9.4], [12.11, 12.0, 1.71], [10.92, 7.13, 4.69], [1.21, 0.01, 7.01], [8.41, 6.13, 2.04], [7.11, 8.16, 14.33], [6.22, 14.79, 12.77], [7.38, 7.83, 5.9], [12.25, 6.6, 11.57], [4.68, 0.91, 0.84], [6.14, 13.16, 6.99], [1.51, 2.81, 0.25], [1.03, 6.23, 0.98], [3.69, 14.9, 10.08], [5.73, 8.98, 9.5], [1.07, 5.0, 3.16], [6.62, 11.26, 12.62], [6.94, 1.02, 3.87], [14.07, 12.6, 10.13], [3.22, 2.79, 8.14], [11.26, 14.26, 11.04]], "Sb": [[4.22, 7.67, 2.97], [9.48, 4.61, 12.18], [13.62, 0.92, 0.99], [11.0, 11.62, 5.8], [8.95, 3.7, 4.98], [13.11, 12.63, 13.34]], "Se": [[11.68, 11.87, 11.15], [13.42, 8.65, 11.36], [8.15, 12.04, 7.98], [12.09, 10.63, 14.85], [2.94, 5.31, 11.08], [7.21, 2.02, 6.02], [9.34, 8.86, 4.66], [8.65, 8.28, 1.05], [0.18, 11.75, 12.16], [8.12, 9.41, 12.53], [10.57, 5.58, 2.86], [6.38, 6.91, 10.54], [5.17, 4.18, 8.04], [4.03, 7.99, 8.11], [13.5, 14.98, 11.0], [6.77, 0.09, 15.07], [0.5, 0.89, 14.36], [5.09, 2.1, 2.87], [7.81, 13.19, 11.89], [11.24, 2.43, 5.89], [2.73, 1.98, 10.33], [13.99, 13.42, 1.2], [0.13, 4.57, 14.57], [1.45, 2.68, 2.64]], "Te": [[8.04, 4.18, 0.35], [6.61, 5.75, 3.8], [3.86, 2.67, 14.19], [13.04, 10.84, 3.94], [13.35, 7.84, 4.13], [3.54, 6.14, 0.56], [8.74, 5.17, 7.52], [6.77, 13.52, 4.22], [14.58, 10.31, 7.85], [6.11, 0.22, 9.13], [0.02, 13.71, 5.14], [6.61, 1.84, 11.4], [9.94, 6.85, 10.47], [0.16, 7.64, 7.73], [7.96, 9.5, 8.19], [3.43, 1.06, 6.19], [2.03, 13.32, 8.81], [9.82, 12.93, 2.36], [1.39, 10.3, 0.16], [11.41, 5.74, 13.89], [3.93, 12.71, 3.34], [4.68, 10.95, 10.86], [6.07, 9.88, 4.62], [14.04, 5.03, 4.85], [4.76, 9.17, 14.94], [1.39, 11.27, 2.86], [10.7, 15.07, 4.16], [2.77, 14.25, 1.25], [1.82, 8.8, 4.15], [10.02, 14.58, 8.75], [3.77, 13.88, 12.48], [1.08, 4.03, 7.35], [9.05, 1.65, 2.46], [14.63, 8.36, 0.45], [12.87, 2.66, 3.89], [10.09, 14.74, 13.41], [12.62, 13.95, 6.61], [5.88, 11.7, 15.05], [6.59, 5.71, 13.6], [14.66, 1.82, 8.06], [9.6, 2.39, 8.65], [11.85, 10.02, 7.95], [4.47, 11.11, 6.5], [2.93, 5.8, 4.83], [11.3, 6.09, 7.04], [2.14, 7.59, 11.8], [11.63, 1.78, 14.22], [11.29, 2.79, 10.82], [13.92, 4.92, 10.49]]}}, "density": {"method": "The volume that VASP's r²SCAN+rVV10 gave after the learned potential's quench.", "known_error": "It was about 4% under the measured density in 32 chalcogenide glasses and films.", "g_per_cm3": 5.08}, "thermal_conductivity": {"method": "Calculated by the harmonic theory of Allen and Feldman, in r²SCAN+rVV10 without spin, by our plane-wave PAW DFT code. That relaxed the cell's atoms again at its volume, to 0.003 eV/Å, and found its force constants by perturbation theory, at 300 eV and Γ. They were interpolated to 4×4×4 wavevectors, with the long-ranged forces of the Born charges. A mode's diffusivity sums its couplings to the others by the heat flux, and we gave that sum's delta function a Gaussian's standard deviation of 0.3 meV, which is four spacings of the lower half of the modes. The modes have Bose–Einstein statistics, and the structure is frozen at every temperature. Anharmonicity, the long free paths of sound waves, any electrons' heat and a film's interfaces are left out.", "known_error": "It usually reads low, and it failed its check on changes. For about 35 chalcogenide glasses and films at room temperature, it gave a median of about 0.75 of the measured value, and 0.6 to 1.15 for eight in ten. Most bulk selenides read about 0.7, as did Ge₂Sb₂Te₅, the best-measured film, while one laboratory's films and two Te-rich glasses mostly read high. It followed the changes among bulk Ge–Ga–Se glasses, but among like tellurides it did worse than assuming none. Other temperatures are unchecked, and many such glasses soften or crystallise below 600 K.", "at_300_k_w_per_m_k": 0.122, "along_x_y_and_z_at_300_k_w_per_m_k": [0.116, 0.139, 0.112], "by_temperature_w_per_m_k": {"100 K": 0.115, "150 K": 0.119, "200 K": 0.121, "250 K": 0.122, "300 K": 0.122, "400 K": 0.123, "500 K": 0.123, "600 K": 0.123}}, "dielectric_response": {"method": "Perturbation theory in r²SCAN+rVV10 by our DFT code, on one shifted k-point, with the ions' part from the harmonic modes at Γ. One soft mode can dominate that part in a cell.", "known_error": "These weren't checked against measurements, and defect levels in a quenched cell's gap can inflate them. In 99 chalcogenide cells the electronic constant was a median 6% above that of a method in VASP, and the static one 9%. In this cell, the program warned that the k-points may be too few for this response.", "electronic_dielectric_constant": 12.2, "static_dielectric_constant": 21.2, "mean_born_charges_e": {"Ge": 2.32, "Sb": 3.2, "Se": -1.68, "Te": -0.61}}, "run_times": ["r²SCAN+rVV10 relaxation, perturbation theory with a field and Allen–Feldman sums in our DFT code (101 atoms): 3,196 s on 16 vCPUs (AMD EPYC)."]}